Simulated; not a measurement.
{"material": "amorphous Ni₅₅Ta₂₀Si₁₅Al₁₀", "family": "amorphous metals", "design": {"base": "Ni", "second": "Ta", "second_percent": 20, "third": "Al", "third_percent": 10, "fourth": "Si", "fourth_percent": 15}, "nominal_atomic_percent": {"Al": 10.0, "Ni": 55.0, "Si": 15.0, "Ta": 20.0}, "method": "One cell of this glass, which learned potentials quenched from the melt and DFT then relaxed. One cell's values scatter about the glass's. So fast a quench leaves more disorder than a real glass has, and the composition may really crystallise or unmix. VASP then calculated the cells in r²SCAN at one k-point, without spin. A cell counts as relaxed if no force is over 0.15 eV/Å. For the moduli, our DFT code relaxed the atoms of this cell further, to a tolerance of 0.01 eV/Å, in r²SCAN at one k-point, at VASP's volume and with spin treated as in VASP. No atom moved by more than 0.04 Å. Our DFT code then relaxed the atoms again under each of six strains, at ±1%. A cell gives no moduli if an atom then moves by over 0.15 Å. One k-point is coarse for a metal, so a finer mesh could move the moduli either way. The moduli are Voigt's averages, an upper bound. Neighbours are counted within the mean of their solid-angle shells, and their means are over the atoms. The mean bond length is over all those pairs. The check against measurements used each kind of bond's median instead, and not this mean. The formation energy is from the elements' crystals and molecules, whose runs had their own cutoff and k-meshes, with no correction.", "check_against_measurements": {"summary": "Against measurements on amorphous metals, this method's mean error, and its root-mean-square error in a change, were: density 3% high and 9% (31 cases); Young's modulus 9% low and 17% (58 cases, and 2 with no value). Over amorphous materials of all sorts, they were 1% high and 2% for 50 bond lengths, and 1% high and 13% for 53 coordination numbers. No formation energy or thermal conductivity was compared. Magnetisations were compared almost only for alloys rich in Fe, Co and Ni. The spins start parallel, so a dilute alloy can keep a moment here and really be no ferromagnet, as Co₄₅Y₅₅ did, with 0.12 T. Moduli for which DFT relaxed the atoms under strain, as here, weren't compared with measurements. In those that were, a learned potential proposed how the atoms shift, which relaxes them less fully, and so gives stiffer values. So this record's method is probably further below measured moduli, on average, than that comparison shows.", "properties": {"density": {"bar": "missed, with an error in a change of 9%, against a bar of 5.5% and 80% for predicting no change", "least_change_taken_as_resolved": "10%"}, "Young's modulus": {"bar": "unchecked", "least_change_taken_as_resolved": "22%"}}}, "atoms_in_the_cell": {"Al": 10, "Ni": 55, "Si": 15, "Ta": 20}, "density_g_per_cm3": 9.943, "youngs_modulus_gpa": 132.002, "mean_coordination": 12.0, "mean_bond_length_angstrom": 2.637, "formation_energy_ev_per_atom": -0.357, "bulk_modulus_gpa": 200.661, "shear_modulus_gpa": 47.471, "failures": [], "structure_from_the_learned_potential": {"cubic_cell_side_angstrom": 10.781, "positions_angstrom": {"Al": [[7.915, 5.368, 9.818], [5.057, 9.014, 5.607], [10.092, 5.426, 2.619], [9.421, 7.267, 4.642], [6.651, 10.666, 10.301], [5.697, 5.22, 2.745], [0.252, 3.253, 6.701], [6.828, 7.914, 9.684], [0.162, 0.067, 9.207], [7.62, 7.332, 2.39]], "Ni": [[4.729, 4.522, 6.911], [6.237, 8.792, 1.048], [9.985, 7.856, 2.391], [2.924, 3.329, 9.966], [1.478, 4.817, 0.69], [0.719, 0.456, 5.932], [3.339, 6.246, 3.431], [7.186, 7.938, 4.9], [2.42, 0.83, 10.229], [3.682, 9.358, 7.606], [0.951, 6.545, 4.173], [4.435, 7.754, 9.575], [10.452, 3.023, 4.211], [3.084, 1.891, 3.027], [4.397, 10.06, 0.197], [0.077, 8.627, 8.753], [2.024, 2.57, 5.213], [7.115, 10.234, 5.707], [5.039, 0.541, 6.655], [8.528, 3.152, 6.304], [10.743, 10.113, 2.489], [3.603, 5.43, 8.873], [6.672, 2.342, 9.888], [5.716, 6.186, 0.433], [7.065, 1.378, 1.362], [9.968, 5.036, 8.179], [7.311, 0.695, 3.568], [9.979, 1.392, 7.661], [3.995, 4.049, 4.32], [6.231, 3.64, 1.172], [2.198, 7.336, 8.228], [6.035, 5.837, 8.545], [9.397, 1.324, 2.499], [10.048, 5.029, 5.351], [5.364, 7.646, 3.163], [6.384, 3.976, 5.194], [3.764, 4.115, 1.597], [8.758, 3.158, 8.887], [4.725, 2.436, 8.385], [8.639, 9.555, 9.33], [9.88, 4.601, 10.769], [8.763, 7.535, 0.26], [2.754, 7.876, 5.676], [2.606, 3.475, 7.569], [7.763, 5.655, 4.064], [6.197, 9.746, 8.153], [8.859, 1.078, 10.193], [10.628, 3.163, 1.695], [4.837, 10.706, 2.606], [6.579, 7.746, 7.159], [8.854, 9.528, 3.952], [0.246, 0.822, 0.672], [3.877, 8.034, 1.326], [8.856, 7.27, 8.475], [8.028, 5.204, 1.514]], "Si": [[6.587, 9.463, 3.35], [1.461, 9.389, 7.075], [4.31, 7.061, 7.397], [3.246, 6.182, 0.194], [8.439, 2.978, 0.566], [6.71, 3.657, 7.801], [6.736, 1.751, 5.525], [10.709, 9.126, 0.381], [1.967, 2.427, 1.091], [4.49, 0.234, 8.956], [4.176, 2.512, 5.99], [1.415, 5.071, 8.489], [5.149, 4.193, 10.025], [3.295, 8.602, 3.56], [0.851, 1.162, 3.599]], "Ta": [[0.393, 2.77, 9.667], [2.368, 1.108, 7.688], [9.235, 9.261, 6.755], [7.982, 5.761, 6.627], [1.53, 7.49, 1.84], [0.199, 6.964, 6.799], [2.409, 5.353, 5.902], [9.283, 0.953, 5.13], [8.481, 9.988, 1.439], [5.307, 6.233, 5.208], [0.684, 9.099, 4.525], [8.124, 3.328, 3.366], [0.136, 6.643, 10.146], [2.366, 10.416, 1.882], [5.458, 2.336, 3.276], [1.727, 4.16, 3.177], [4.564, 1.772, 0.491], [7.566, 1.005, 7.884], [2.308, 9.058, 10.006], [3.068, 0.089, 4.944]]}}, "structure_relaxed_by_dft": {"cubic_cell_side_angstrom": 10.798, "positions_angstrom": {"Al": [[7.974, 5.379, 9.861], [5.075, 9.01, 5.665], [10.173, 5.435, 2.551], [9.416, 7.259, 4.599], [6.627, 10.724, 10.304], [5.67, 5.287, 2.69], [0.314, 3.567, 6.683], [6.777, 7.961, 9.635], [10.726, 0.088, 9.094], [7.553, 7.349, 2.416]], "Ni": [[4.806, 4.502, 6.925], [6.192, 8.811, 1.054], [9.931, 7.819, 2.315], [2.978, 3.439, 10.085], [1.495, 4.861, 0.795], [0.78, 0.348, 5.892], [3.332, 6.225, 3.434], [7.176, 7.943, 4.89], [2.495, 0.926, 10.212], [3.679, 9.357, 7.629], [0.987, 6.548, 4.183], [4.391, 7.777, 9.61], [10.445, 2.971, 4.213], [3.096, 1.867, 3.076], [4.363, 10.042, 0.171], [0.039, 8.608, 8.743], [2.021, 2.557, 5.262], [7.154, 10.243, 5.725], [5.059, 0.547, 6.656], [8.586, 3.13, 6.299], [10.73, 10.111, 2.42], [3.702, 5.411, 8.872], [6.728, 2.378, 9.9], [5.908, 6.266, 0.401], [7.022, 1.386, 1.392], [9.998, 5.084, 8.315], [7.348, 0.716, 3.585], [10.238, 1.589, 7.47], [4.031, 4.077, 4.413], [6.262, 3.66, 1.225], [2.203, 7.324, 8.274], [6.105, 5.815, 8.544], [9.424, 1.333, 2.397], [10.033, 5.049, 5.168], [5.29, 7.697, 3.171], [6.424, 3.932, 5.229], [3.796, 3.949, 1.756], [8.862, 3.111, 8.882], [4.698, 2.455, 8.494], [8.632, 9.585, 9.39], [9.95, 4.469, 10.758], [8.614, 7.61, 0.26], [2.774, 7.868, 5.708], [2.613, 3.479, 7.681], [7.708, 5.646, 4.08], [6.261, 9.808, 8.114], [8.845, 1.085, 10.401], [10.692, 3.15, 1.723], [4.877, 10.758, 2.553], [6.6, 7.721, 7.15], [8.837, 9.494, 3.918], [0.346, 0.77, 0.562], [3.826, 7.987, 1.287], [8.809, 7.294, 8.472], [8.09, 5.253, 1.502]], "Si": [[6.543, 9.507, 3.405], [1.464, 9.329, 7.098], [4.344, 7.075, 7.424], [2.773, 6.484, 10.606], [8.416, 3.029, 0.634], [6.766, 3.579, 7.868], [6.829, 1.724, 5.608], [10.604, 9.159, 0.32], [1.984, 2.439, 1.118], [4.466, 0.213, 8.95], [4.144, 2.501, 6.095], [1.459, 5.142, 8.614], [5.228, 4.25, 10.108], [3.24, 8.586, 3.588], [0.867, 1.107, 3.594]], "Ta": [[0.516, 2.776, 9.605], [2.29, 1.063, 7.686], [9.243, 9.218, 6.741], [8.024, 5.721, 6.656], [1.476, 7.549, 1.819], [0.173, 6.89, 6.796], [2.458, 5.379, 5.97], [9.361, 0.872, 5.105], [8.405, 9.988, 1.463], [5.339, 6.226, 5.202], [0.665, 9.11, 4.492], [8.153, 3.322, 3.383], [10.791, 6.657, 10.232], [2.381, 10.402, 1.906], [5.469, 2.348, 3.357], [1.713, 4.124, 3.281], [4.604, 1.794, 0.528], [7.87, 0.899, 7.933], [2.21, 9.164, 10.011], [3.145, 0.093, 4.939]]}}, "run_times": ["melt and quench on the learned potential PET-MAD-S 1.6, 6 runs (100 atoms): 5,220 to 6,069 s each on 4 vCPUs (AMD EPYC, Intel Xeon).", "tight r²SCAN relaxation in our DFT code, 6 runs (100 atoms): 26 to 65 s each on 16 vCPUs (AMD EPYC).", "r²SCAN relaxations in our DFT code at a strain of each sign, 19 runs (100 atoms): 53 to 264 s each on 16 vCPUs (AMD EPYC, Intel Xeon)."]}